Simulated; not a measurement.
{"formula": "BaO", "space_group": "Fm-3m", "property": "shifts of the vibrations at Γ with pressure", "method": {"name": "harmonic modes at Γ, from force constants by perturbation theory in r²SCAN, in cells with 2% less and more volume, with the shape and atoms relaxed", "program": "The DFT code, with our own scripts for the modes and their slopes", "known_error": "In our tests on 14 insulators without moments, half of 62 measured slopes, all under 10 cm⁻¹ per GPa, were met within 0.4, and nine in ten within 1.1."}, "notes": ["A Grüneisen parameter is −d ln ν/d ln V, and a slope is that times the frequency over the bulk modulus, both at zero pressure and 0 K.", "In our tests, two codes' Grüneisen parameters differed by up to 0.15 for lines above 170 cm⁻¹, and mostly by up to 0.4 for those from 90 to 150, and none under 90 was compared. For a line near 90 cm⁻¹ that pressure softens fast, they were −5.9 and −4.4.", "Polar modes are taken at their transverse frequencies.", "The remaining notes are on the crystal's structure and ground state.", "The gap in r²SCAN is typically 20 to 30% too narrow, by our tests."], "structure": {"cell": {"a": 5.544}, "sites": [["Ba", "4a", 0, 0, 0], ["O", "4b", 0.5, 0.5, 0.5]], "relaxed_in": "r²SCAN", "starting_structure": "a measured one from the Crystallography Open Database"}, "values": {"highest_mode_slope_cm-1_per_GPa": 7.9, "highest_mode_gruneisen_parameter": 5.8, "least_gruneisen_parameter_of_modes_from_50_cm-1": 5.8, "modes": [{"frequency_cm-1": 103, "symmetry": "T1u", "allowed_in": "infrared", "gruneisen_parameter": 5.8, "slope_cm-1_per_GPa": 7.9, "kinetic_energy_and_motion": "O 90%"}], "bulk_modulus_GPa": 76}, "measured": ["The measured highest zone-centre phonon that isn't an LO mode is 146 cm⁻¹ (quoted by Rakesh Roshan et al., arXiv:2110.13857, 2021).", "A measured frequency includes anharmonicity, which a harmonic one leaves out, and a mode that the measurement doesn't see can lie higher.", "Measured: bulk modulus 68.5 GPa.", "Measured: bulk modulus 66.2 GPa (6-coordinated).", "Measured: bulk modulus 69 GPa (NaCl type, mean cation polyhedral modulus, equals crystal's by symmetry)."], "ground_state": {"method": "r²SCAN", "program": "dft", "energy_above_hull_meV_per_atom": 0, "magnetic_order": "none"}, "notes_on_the_results": {"notes": ["A separate calculation of its harmonic spectrum, by frozen waves, found no imaginary mode at its own wavevectors."]}, "run_times": {"this_property": ["r²SCAN relaxation in a fixed cell, 3 runs (2 atoms, 1,024 k-points, 1 step): 2 to 5 s each on 4 vCPUs (Intel Xeon), summing to 10 s.", "r²SCAN DFPT Γ-point phonons with their ground state, 3 runs (2 atoms, 7×7×7 k-mesh): 3 to 4 s each on 4 vCPUs (AMD EPYC), summing to 10 s.", "Together these used 80 vCPU-seconds."]}}